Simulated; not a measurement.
{"formula": "Ca4MnF10", "space_group": "R-3m", "property": "lattice thermal conductivity", "of": {"temperature_K": 600}, "method": {"name": "the phonons' Boltzmann equation with three-phonon, four-phonon and isotope scattering but none by spins, and wave-like tunnelling between branches, on forces from r²SCAN+U", "program": "The DFT code, phono3py 4.13 and FourPhonon 1.3, with our own scripts for the force constants", "known_error": "In our tests near 300 K, some in PBEsol, crystals that were too anharmonic for this method or had imaginary modes came out at 0.3 to 4 times the measured value."}, "notes": ["The crystal is taken as perfectly ordered, and any mixing of its elements on one kind of site, as in a solid solution, would usually lower the conductivity, and greatly if their masses differ widely.", "An element's sites are numbered in the order in which the structure lists them.", "Wavevectors q are in the reciprocal axes of the conventional cell.", "The remaining notes are on the crystal's structure and ground state.", "In our tests on five chlorides and bromides, the gap in r²SCAN with a U was up to 1.5 eV too narrow. We have tested no fluoride, whose gap may be several eV too narrow.", "r²SCAN+U can choose the wrong magnetic order, or give one to a crystal that really has none."], "caution": "Some of these results are doubtful; see the notes after them.", "values": {"conductivity_W_per_m_K": null}, "structure": {"cell": {"a": 3.817, "c": 46.475}, "sites": [["Ca", "6c", 0, 0, 0.2007], ["Ca", "6c", 0, 0, 0.3978], ["Mn", "3a", 0, 0, 0], ["F", "6c", 0, 0, 0.0472], ["F", "6c", 0, 0, 0.1498], ["F", "6c", 0, 0, 0.2517], ["F", "6c", 0, 0, 0.3479], ["F", "6c", 0, 0, 0.4488]], "relaxed_in": "r²SCAN+U (U = 1.7 eV on Mn)", "starting_structure": "a calculated one from the Alexandria database"}, "ground_state": {"method": "r²SCAN+U", "program": "dft", "energy_above_hull_meV_per_atom": 11, "magnetic_order": "antiferromagnetic"}, "notes_on_the_results": {"notes": ["The conductivity isn't settled, since at 600 K the calculated widths of its phonons are on average 22.3% of their frequencies, counting none as over 100%, and we trust this perturbation theory only up to 8%. The fitted force constants give no imaginary phonon.", "The solution itself came to 1.69 W/(m K), as a mean over directions. That and the figures below may be far off, and count as no values. In our tests, crystals that were too anharmonic mostly came out at 0.4 to 0.9 times their measured conductivities, but CuI at 4 times. The force constants were fitted to the forces in 44 randomly displaced supercells, with Born charges found by perturbation theory with PBEsol+U, on the crystal as relaxed in that, with a U of 3.9 eV on Mn.", "By direction, the solution came to 1.64 W/(m K) in the plane of a and b, and 1.80 along c.", "The forces are those of the antiferromagnetic state that was calculated, at 0 K. Its spins then have less symmetry than the crystal, so the fit averages the force constants over their domains, and misses the harmonic forces by 0.9%. Heat that the spins carry is left out, and so is their scattering of phonons. That scattering would lower the lattice's part, above all where the spins are disordered. In our test at 300 K, MnF₂, MnO and MnTe, and NiO and Fe₂O₃ with a U, came out at 0.7 to 1.4 times their measured conductivities, but Cr₂O₃ at 3.4 times.", "The heat capacity is 3.07 MJ/(m³ K). In displacements as large as classical thermal motion's, the cubic forces are 27% of the harmonic ones. The strongest bonds set that figure, which says little of a loosely held atom. Over all the modes, most of which carry little heat, the phonons' widths are on average 22.3% of their frequencies. Four-phonon collisions make 29% of the scattering of those that carry the heat.", "Half of the heat is carried by phonons below 135 cm⁻¹, and nine tenths below 311, in a spectrum that reaches 467. Half is carried by free paths of over 0.67 nm, in modes that hold 3.3% of the heat capacity. Half is carried by phonons that are faster than 2.8 km/s, and half by those that live longer than 0.28 ps. These medians follow whichever modes still carry the heat, so more scattering can raise them.", "By frequency, in steps of 50 cm⁻¹ from zero, the shares of the heat are 28, 15, 12, 8, 11, 14 and 8%, with 4% above 350. By branch, counted from the lowest at each wavevector, the first 6 carry 10, 15, 10, 8, 6 and 2%, and the other 39 together 50%.", "These are the 8 modes with the largest shares of the heat on this mesh of 507 wavevectors, each with its number of equivalent wavevectors, its frequency, speed and lifetime, and their joint share: branch 2 at q = (1/13, 0, 0), ×6, 30 cm⁻¹, 4.1 km/s, 5.2 ps, 5.7%; branch 2 at q = (0, 0, 1), a wave that triples the cell, ×2, 28 cm⁻¹, 3.8 km/s, 12 ps, 4.1%; branch 1 at q = (0, 0, 1), a wave that triples the cell, ×2, 28 cm⁻¹, 3.8 km/s, 12 ps, 4.1%; branch 3 at q = (0, 0, 1), a wave that triples the cell, ×2, 45 cm⁻¹, 6.3 km/s, 4.2 ps, 3.9%; branch 3 at q = (1/13, 0, 0), ×6, 49 cm⁻¹, 6.2 km/s, 1.0 ps, 2.6%; branch 1 at q = (1/13, 0, 0), ×6, 26 cm⁻¹, 3.6 km/s, 2.9 ps, 2.3%; branch 5 at q = (0, 1/13, 1), ×6, 68 cm⁻¹, 5.4 km/s, 0.97 ps, 1.6%; branch 2 at q = (1/13, 0, 1), ×6, 33 cm⁻¹, 3.1 km/s, 2.4 ps, 1.3%. The modes nearest Γ also stand for the longer waves that the mesh misses, so their shares, and those of the lowest frequencies, depend on the mesh. The four-phonon rates are sampled at random, so the lifetime and share of a mode that is scattered mostly that way can be far off.", "It would be 23% higher without four-phonon scattering, the same with one isotope of each element, and the same by relaxation times. Tunnelling between modes gives 59% of it, or 1.00 W/(m K), which is left out of the shares of the heat above. Our own correction for the longest sound waves, which phono3py's mesh samples poorly, gives 5% of the conductivity. In grains of 100 nm, whose walls scatter every phonon, it is 1.64 W/(m K), or 97% as much. That includes 0.99 W/(m K) of tunnelling, which was calculated again with the walls' scattering added to the modes' widths. Of the heat in those grains, tunnelling aside, half is carried below 145 cm⁻¹ and nine tenths below 313, and the lowest three branches carry 30%. With tunnelling, the conductivity within such a grain is 1.62 W/(m K) along a, 1.62 along b and 1.69 along c. Tunnelling isn't calculated again for the mean values without four-phonon scattering and with one isotope of each element, but is held at 1.00 W/(m K).", "By the fitted force constants, the lowest optical mode at Γ is 76 cm⁻¹, moving the atoms mostly perpendicular to c, with 45% of its kinetic energy on Mn, 29% on F (12% on F2) and 26% on Ca (25% on Ca1); and the lowest mode of the waves that double the cell, at q = (0, 0, 3/2), is 40 cm⁻¹, moving the atoms mostly perpendicular to c, with 41% of its kinetic energy on F (16% on F4 and 13% on F1), 31% on Mn and 28% on Ca (24% on Ca2). A mode can be low because its atoms are heavy, so these shares needn't show which atom is held most loosely.", "At 600 K its phonons are strongly damped. Heat then also shifts their frequencies, which is left out, and can change the value by a third or more.", "A separate calculation of its harmonic spectrum, by frozen waves, found no imaginary mode at its own wavevectors."]}, "run_times": {"this_property": ["Drawing of randomly displaced supercells: 3 s on 4 vCPUs (AMD EPYC).", "r²SCAN+U single point, 48 runs (spin-polarised): from 19 s (90 atoms, 4 k-points) to 62 s (90 atoms, 12 k-points) on 16 vCPUs (AMD EPYC), summing to 23 min.", "PBEsol+U single point (30 atoms, 36 k-points, spin-polarised): 19 s on 4 vCPUs (AMD EPYC).", "PBEsol+U single point (30 atoms, 100 k-points, spin-polarised): 14 s on 16 vCPUs (AMD EPYC).", "PBEsol+U relaxation (30 atoms, 36 k-points, spin-polarised, 5 steps): 14 s on 16 vCPUs (AMD EPYC).", "PBEsol+U single point with band energies, 2 runs (30 atoms, 100 k-points, spin-polarised): 26 s (bands at 37 k-points) and 33 s (bands at 71 k-points) on 16 vCPUs (AMD EPYC).", "PBEsol+U DFPT permittivity and Born charges with their ground state (30 atoms, 36 k-points, further k-points of its own for the field's response, spin-polarised): 45 s on 16 vCPUs (AMD EPYC).", "phono3py and FourPhonon, phonon Boltzmann transport with three-phonon scattering and randomly sampled four-phonon processes, after a fit of force constants to given forces (15 atoms, 507 three-phonon q-points): 4.0 min on 16 vCPUs (AMD EPYC).", "Together these used 7.9 vCPU-hours."]}}